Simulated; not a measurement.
{"formula": "La2Co3ZnGe4", "space_group": "P-4m2", "property": "altermagnetism and spin splitting", "method": {"name": "r²SCAN", "program": "dft", "known_error": "Its classing of a given order agreed with a second analysis for all 137 antiferromagnets in our tests, so it is as sure as the calculated order and structure."}, "notes": ["The remaining notes are on the crystal's structure and ground state.", "r²SCAN puts the magnetic metals Cr, Fe and Co too low in energy beside many of their compounds, so one that has been made can seem unstable, most of all where that element is among its competing phases.", "r²SCAN can give a metal moments that are too large, or that the real one lacks, and can choose the wrong order."], "values": {"is_altermagnet": false, "largest_spin_moment_within_a_sphere_μB": 1.81}, "structure": {"cell": {"a": 4.214, "c": 9.966}, "sites": [["La", "2g", 0, 0.5, 0.258], ["Co", "1a", 0, 0, 0], ["Co", "2g", 0, 0.5, 0.6147], ["Zn", "1b", 0.5, 0.5, 0], ["Ge", "1c", 0.5, 0.5, 0.5], ["Ge", "1d", 0, 0, 0.5], ["Ge", "2g", 0, 0.5, 0.8532]], "relaxed_in": "r²SCAN", "starting_structure": "a calculated one from the Alexandria database"}, "ground_state": {"method": "r²SCAN", "program": "dft", "energy_above_hull_meV_per_atom": 49, "magnetic_order": "antiferromagnetic"}, "notes_on_the_results": {"notes": ["In the calculated order, spins are opposed in all of the Co1–Co1 pairs at 4.21 Å and in none at 5.96 Å. An element's sites are numbered as they come in the structure. The real crystal's pattern can be another.", "It isn't an altermagnet, since a translation takes one spin's atoms to the other's, which makes the two spins' bands the same at every k-point. None of the orders that were searched is one."]}}